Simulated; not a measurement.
{"formula": "NiSi3P4", "space_group": "I-42m", "property": "surface energy and band edges", "of": {"face": "(1 0 2)", "termination": "NiSi3P4, with NiSi3P4 at 1.83 Å beneath it as cut"}, "method": {"name": "r²SCAN on a slab, with HSE06 for the band edges that are marked so", "program": "dft", "known_error": "In our tests on ten faces, ionisation energies were on average 0.4 eV off in HSE06 and 0.8 in r²SCAN, and up to 1.1 and 1.7 too low (MgO), and seven faces' affinities 0.3 and 0.4 eV off on average, and up to 0.9 and 1.2; the surface energy is untested."}, "notes": ["The slab has no spin, so any moment that Ni would take up at the face is left out.", "The band edges given are the crystal's own.", "Broken Si–P bonds may be left dangling, and a face that rebonds can have a far lower energy and other band edges.", "The surface stress is rough: in our test on one face of a metal, it went from 0.8 to 1.9 N/m with the mesh and the thickness.", "The cut breaks 7.9 Si–P (2.26 to 2.28 Å) and 2.6 Ni–P (2.15 Å) bonds per nm², for the two new faces together.", "The slab is bare and stoichiometric. A learned potential (PET-OMat) chose its cut and starting positions, from which r²SCAN relaxed it, with its middle held. A reconstruction may have been missed."], "caution": "Some of these results are doubtful; see the notes after them.", "values": {"surface_energy_J_per_m2": 0.88, "ionisation_energy_eV": 5.15, "electron_affinity_eV": 4.71, "ionisation_energy_hse06_eV": 5.53, "electron_affinity_hse06_eV": 4.62, "work_function_eV": 4.81, "gap_at_face_eV": 0.0, "tensile_surface_stress_averaged_over_directions_N_per_m": 0.9, "outer_atoms_move_out_from_slab_middle_A": {"P": {"least": -0.13, "greatest": 0.74}, "Ni": -0.64, "Si": {"least": -1.1, "greatest": -0.62}}}, "structure": {"cell": {"a": 5.17, "c": 10.368}, "sites": [["Ni", "2a", 0, 0, 0], ["Si", "2b", 0, 0, 0.5], ["Si", "4d", 0, 0.5, 0.25], ["P", "8i", 0.2412, 0.2412, 0.1186]], "relaxed_in": "r²SCAN", "starting_structure": "a measured one from the Crystallography Open Database", "slab": {"atoms": 72, "thickness_A": 16.5, "surface_cell": {"a": 5.17, "b": 14.64, "gamma": 90.0}}}, "ground_state": {"method": "r²SCAN", "program": "dft", "energy_above_hull_meV_per_atom": 0, "magnetic_order": "none"}, "notes_on_the_results": {"notes": ["Relaxing forms new Ni–Si bonds of 2.40 Å.", "It moves Si atoms by up to 1.2 Å, so the values are of a face that has rearranged, and may no longer end as it was cut.", "The face has states of its own at the Fermi level. Moments or a larger reconstruction could open a gap and lower the energy.", "HSE06 was run on a mesh that is coarse for a slab with no gap, so its band edges are less sure.", "The remaining notes are on the crystal's structure and ground state.", "In r²SCAN, a gap as narrow as this crystal's is often half the real one, or less."]}, "run_times": {"this_property": ["The learned potential PET-OMat, first guess at the structure, which DFT may not use (8 atoms): 15 s on 4 vCPUs (AMD EPYC).", "The learned potential PET-OMat, screening and relaxations of candidate slabs, 3 runs (at most 128 atoms): from 38 s (1 face) to 3.6 min (13 faces) on 16 vCPUs, summing to 5.7 min.", "r²SCAN relaxation in a fixed cell (48 atoms, 10 k-points, cell with vacuum, 5 steps): 98 s on 4 vCPUs (AMD EPYC).", "r²SCAN relaxation in a fixed cell, 10 runs (cell with vacuum): from 18 s (24 atoms, 16 k-points, 6 steps) to 2.2 min (72 atoms, 21 k-points, 8 steps) on 16 vCPUs (AMD EPYC), summing to 8.7 min.", "r²SCAN single point, 9 runs: from 14 s (8 atoms, 252 k-points) to 2.6 min (48 atoms, 44 k-points, cell with vacuum) on 4 vCPUs, summing to 7.5 min.", "r²SCAN single point, 14 runs (cell with vacuum): from 15 s (32 atoms, 36 k-points) to 2.0 min (72 atoms, 44 k-points) on 16 vCPUs (AMD EPYC), summing to 11 min.", "HSE06 single point with band energies (8 atoms, 147 k-points, bands at 4 k-points): 19 s on 16 vCPUs (AMD EPYC).", "r²SCAN single point with band energies (8 atoms, 147 k-points, bands at 1 k-point): 8 s on 4 vCPUs (AMD EPYC).", "r²SCAN single point with band energies (64 atoms, 18 k-points, bands at 22 k-points, cell with vacuum): 2.5 min on 16 vCPUs (AMD EPYC).", "HSE06 single point, 4 runs (cell with vacuum): from 4.8 min (24 atoms, 16 k-points) to 70 min (48 atoms, 8 k-points) on 16 vCPUs (AMD EPYC), summing to 1.8 h.", "Together these used 37 vCPU-hours.", "These runs were for 4 cuts of its faces together."]}}